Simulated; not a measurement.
{"formula": "TiTaNbMo", "space_group": "Imm2", "property": "electric field gradients and quadrupole couplings", "method": {"name": "r²SCAN", "program": "dft", "known_error": "In our tests on 74 crystals, 83 quadrupole couplings of various elements lay typically 10% from the measured ones, and within 25% four times in five, though small ones can be far off."}, "notes": ["The gradients are for atoms at rest. Vzz is the tensor's principal value of largest size. A coupling is the size of eQVzz/h, for the isotope's tabulated quadrupole moment Q (Stone, IAEA, INDC(NDS)-0833, 2021).", "Spin–orbit coupling is left out, which can move the gradients at and beside Ta. In our tests it moved some heavy elements' by next to nothing, and Bi's in Bi₂Se₃ by over half."], "caution": "Some of these results are doubtful; see the notes after them.", "structure": {"cell": {"a": 3.217, "b": 4.629, "c": 9.154}, "sites": [["Ti", "2a", 0, 0, 0], ["Ta", "2b", 0, 0.5, 0.2314], ["Nb", "2a", 0, 0, 0.4704], ["Mo", "2b", 0, 0.5, 0.7381]], "relaxed_in": "r²SCAN", "starting_structure": "a calculated one from the Alexandria database"}, "values": {"sites": {"Ti": {"Vzz_1e21_V_per_m2": -0.87, "asymmetry": 0.16, "isotope": "49Ti", "quadrupole_coupling_size_MHz": 5.19, "highest_NQR_line_MHz": 1.11}, "Ta": {"Vzz_1e21_V_per_m2": -10.5, "asymmetry": 0.4, "isotope": "181Ta", "quadrupole_coupling_size_MHz": 803, "highest_NQR_line_MHz": 169}, "Nb": {"Vzz_1e21_V_per_m2": -4.71, "asymmetry": 0.6, "Vzz_axis": "along c", "isotope": "93Nb", "quadrupole_coupling_size_MHz": 36.4, "highest_NQR_line_MHz": 5.89}, "Mo": {"Vzz_1e21_V_per_m2": 6.27, "asymmetry": 0.15, "isotope": "95Mo", "quadrupole_coupling_size_MHz": 3.34, "highest_NQR_line_MHz": 0.996}}}, "ground_state": {"method": "r²SCAN", "program": "dft", "energy_above_hull_meV_per_atom": 21, "magnetic_order": "none"}, "notes_on_the_results": {"notes": ["By Löwdin's projections, Nb's d orbitals hold 4.45 electrons, and dxy + dx²−y² − (dxz + dyz)/2 − dz² is −0.05, with z along the axis of Vzz. These counts move charge from anions to cations, so they compare only between sites with like neighbours, and to about 0.03 electron. A positive imbalance makes Vzz more positive, but uneven p orbitals, which aren't counted, often outweigh it.", "At Ti, Ta and Mo, a coarser mesh of k-points may change the gradient by up to a quarter, or by 0.04 × 10²¹ V/m² where it is small."]}, "run_times": {"this_property": ["r²SCAN single point with electric field gradients, 2 runs (4 atoms): 18 s (6,000 k-points) and 45 s (16,000 k-points) on 16 vCPUs (AMD EPYC).", "r²SCAN single point (4 atoms, 3,000 k-points): 33 s on 4 vCPUs (AMD EPYC).", "Together these used 19 vCPU-minutes."]}}